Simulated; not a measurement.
{"material": "AuAl₂ with Ag on 1 of 7 Au sites and In on 7 of 14 Al sites", "family": "alloyed compounds of solder joints and wire bonds", "design": {"compound": "AuAl2", "pad_additive": "Ag", "pad_percent": 10, "solder_additive": "In", "solder_percent": 50}, "formula": "Au6AgAl7In7", "started_from": "a measured structure of the plain compound (Wyckoff, Crystal Structures, volume 1, 1963; Crystallography Open Database 9008999)", "space_group_of_that_start": "Fm-3m", "method": "r²SCAN, at 0 K, with the cell and atoms relaxed and without spin–orbit coupling", "check_against_measurements": {"summary": "For plain compounds the change of volume passed its check against diffraction, where differences between two missed by 1.6 percentage points (root mean square, 106 crystals), or 2.1 for those of Fe and Co (19). So did an additive's effect on it in alloys without Fe or Co, missing by 0.8 in 10 series. The heat was compared with calorimetry on 52 crystals, and on 11 additions, whose effects it missed by 3.7 kJ for each mole of atoms, against a bar of 2.5, and the energy above rivals is unchecked.", "properties": {"change of volume": {"bar": "missed, with an error in an additive's effect of 1.01 percentage points in alloys with Fe or Co, the only ones that missed, against a bar of 1 and 1.7 for predicting no change", "least_change_taken_as_resolved": "2.2 percentage points"}, "heat of reaction": {"bar": "missed, with an error in a change of 11 kJ for each mole of atoms, against a bar of 8 and 27 for predicting no change", "least_change_taken_as_resolved": "11.1 kJ/mol of atoms"}}}, "warnings": "The compound is in the lowest of the ordered structures that were tried, which isn't always the one that is known, and it may form only when hot or under pressure. Most measured compounds of Cu, Ni, Fe and Co give out more heat than is calculated, so a positive heat needn't mean that one doesn't form. The rivals are the elements and a list of binary compounds, calculated in the same way, with no solid solutions or ternary compounds. Phonons aren't tested.", "volume_change_on_forming_from_the_solid_elements_percent": 4.08, "heat_of_formation_kJ_per_mole_of_atoms": -29.5, "energy_above_its_rivals_kJ_per_mole_of_atoms": 5.18, "rivals_lowest_mixture_by_shares_of_the_atoms": {"AgIn2": 0.143, "AuAl2": 0.5, "AuIn2": 0.357}, "largest_move_of_an_atom_on_relaxing_angstrom": 0.2, "largest_strain_of_the_cells_shape_percent": 0.4, "passes_the_test_of_stability": false, "test_of_stability": "On relaxing, no atom moves by over 0.6 Å and the cell's shape strains by at most 12%. The crystal also lies at most 5 kJ for each mole of atoms above its rivals, or, if the compound without additives already lies above its own rivals, at most 5 kJ more than that.", "volume_cubic_angstrom_per_atom": 20.708, "density_g_per_cm3": 8.715, "structure_before_relaxing": {"cell_angstrom": [[5.9001, 3.4064, 3.6416], [-5.9001, 3.4064, 3.6416], [0.0, -6.8129, 3.6416]], "symbols": ["Ag", "In", "In", "Au", "Al", "In", "Au", "Al", "Al", "Au", "In", "Al", "Au", "In", "Al", "Au", "In", "In", "Au", "Al", "Al"], "fractional_positions": [[-0.0, 0.0, -0.0], [0.32143, 0.03571, 0.89286], [0.96429, 0.10714, 0.67857], [0.14286, 0.57143, 0.28571], [0.46429, 0.60714, 0.17857], [0.10714, 0.67857, 0.96429], [0.28571, 0.14286, 0.57143], [0.60714, 0.17857, 0.46429], [0.25, 0.25, 0.25], [0.57143, 0.28571, 0.14286], [0.89286, 0.32143, 0.03571], [0.53571, 0.39286, 0.82143], [0.42857, 0.71429, 0.85714], [0.75, 0.75, 0.75], [0.39286, 0.82143, 0.53571], [0.71429, 0.85714, 0.42857], [0.03571, 0.89286, 0.32143], [0.67857, 0.96429, 0.10714], [0.85714, 0.42857, 0.71429], [0.17857, 0.46429, 0.60714], [0.82143, 0.53571, 0.39286]]}, "structure_after_relaxing": {"cell_angstrom": [[5.8915, 3.4015, 3.6167], [-5.8915, 3.4015, 3.6167], [0.0, -6.8029, 3.6167]], "symbols": ["Ag", "In", "In", "Au", "Al", "In", "Au", "Al", "Al", "Au", "In", "Al", "Au", "In", "Al", "Au", "In", "In", "Au", "Al", "Al"], "fractional_positions": [[0.01316, 0.01316, 0.01316], [0.32872, 0.03621, 0.88835], [0.96724, 0.10568, 0.67287], [0.15452, 0.56462, 0.30873], [0.45623, 0.6056, 0.17925], [0.10568, 0.67287, 0.96724], [0.30873, 0.15452, 0.56462], [0.6056, 0.17925, 0.45623], [0.26187, 0.26187, 0.26187], [0.56462, 0.30873, 0.15452], [0.88835, 0.32872, 0.03621], [0.53836, 0.39141, 0.81877], [0.42154, 0.68834, 0.84727], [0.75127, 0.75127, 0.75127], [0.39141, 0.81877, 0.53836], [0.68834, 0.84727, 0.42154], [0.03621, 0.88835, 0.32872], [0.67287, 0.96724, 0.10568], [0.84727, 0.42154, 0.68834], [0.17925, 0.45623, 0.6056], [0.81877, 0.53836, 0.39141]]}, "additives_sites": "One ordered arrangement, the lowest that the learned potential PET-MAD found on relaxing candidates. It also gave the starting volume.", "run_times": ["search of arrangements with the learned potential PET-MAD (21 atoms): 64 s on 16 vCPUs (Intel Xeon).", "r²SCAN relaxation of the cell, 2 runs (21 atoms): 164 to 536 s each on 16 vCPUs (Intel Xeon).", "r²SCAN bands in the DFT code (21 atoms): 66 s on 16 vCPUs (AMD EPYC)."]}